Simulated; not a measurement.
{"formula": "Pb2O(SeO4)", "space_group": "C2/m", "property": "Seebeck coefficient against doping and temperature", "of": {"carriers": "holes"}, "method": {"name": "Boltzmann equation at a constant relaxation time, on r²SCAN's bands with spin–orbit coupling", "program": "The DFT code and BoltzTraP2 26.3.1", "known_error": "In our only tests with gaps over 1 eV in r²SCAN, on three oxides and TiCoSb, whose gaps reach 2.2 eV, it fell short of all 14 measured coefficients, typically by a third."}, "notes": ["BoltzTraP2 interpolated the bands from 284 k-points that symmetry leaves distinct, and misses further points near the edges by about 1 meV.", "Each mass is that of one parabolic band with as many holes and the same conductivity or Seebeck coefficient.", "The values without an axis are for grains of all orientations side by side. In so low a symmetry the axes are the conductivity's principal ones, which are found anew at each doping and temperature.", "While one sign of carrier conducts, the coefficient depends on how the relaxation time changes with energy, and not on its length. The second set of values has scattering in proportion to the density of states, which in doped crystals missed measurements by more, nearly always falling short, and sometimes had the wrong sign.", "Doping only moves the Fermi level in the static crystal's bands, which is crude at 10²¹ per cm³. Phonon drag and polarons are left out, and whether the crystal can be so doped or so heated isn't calculated.", "The remaining notes are on the crystal's structure and ground state.", "The gap in r²SCAN is typically 20 to 30% too narrow, by our tests."], "caution": "Some of these results are doubtful; see the notes after them.", "structure": {"cell": {"a": 14.093, "b": 5.75, "c": 7.21, "beta": 114.62}, "sites": [["Pb", "4i", 0.0186, 0, 0.2633], ["Pb", "4i", 0.3579, 0, 0.8894], ["Se", "4i", 0.3325, 0, 0.3405], ["O", "4g", 0, 0.2465, 0], ["O", "4i", 0.2091, 0, 0.3058], ["O", "4i", 0.4092, 0, 0.5871], ["O", "8j", 0.1458, 0.2686, 0.7718]], "relaxed_in": "r²SCAN", "starting_structure": "a calculated one from the Open Quantum Materials Database"}, "values": {"net_doping_per_cm3": [1e+18, 1e+19, 1e+20, 1e+21], "seebeck_coefficient_microvolt_per_K": {"300 K": [637, 439, 244, 86], "600 K": [735, 537, 341, 162], "900 K": [786, 588, 390, 200]}, "seebeck_coefficient_with_scattering_by_density_of_states_microvolt_per_K": {"300 K": [583, 386, 195, 23], "600 K": [677, 479, 283, 110], "900 K": [742, 544, 347, 167]}, "seebeck_coefficient_by_axis_microvolt_per_K": {"best conducting": {"300 K": [630, 432, 236, 57], "600 K": [710, 512, 315, 184], "900 K": [804, 605, 408, 214]}, "second": {"300 K": [650, 452, 258, 113], "600 K": [759, 561, 364, 136], "900 K": [765, 567, 370, 182]}, "third": {"300 K": [627, 430, 239, 99], "600 K": [740, 541, 346, 166], "900 K": [786, 588, 390, 199]}}, "conductivity_over_relaxation_time_1e18_per_ohm_m_s": {"300 K": [0.013, 0.13, 1.3, 9.2], "600 K": [0.0093, 0.093, 0.91, 7.7], "900 K": [0.0075, 0.075, 0.74, 6.8]}, "conductivity_over_relaxation_time_by_axis_1e18_per_ohm_m_s": {"best conducting": {"300 K": [0.02, 0.2, 1.9, 12], "600 K": [0.012, 0.12, 1.2, 11], "900 K": [0.011, 0.11, 1.1, 10]}, "second": {"300 K": [0.014, 0.14, 1.4, 12], "600 K": [0.012, 0.12, 1.2, 9.0], "900 K": [0.0089, 0.089, 0.87, 7.4]}, "third": {"300 K": [0.0052, 0.052, 0.49, 3.5], "600 K": [0.0037, 0.037, 0.36, 3.1], "900 K": [0.003, 0.03, 0.3, 2.7]}}, "fermi_level_below_the_valence_band_top_eV": {"300 K": [-0.13, -0.07, -0.01, 0.09], "600 K": [-0.32, -0.21, -0.08, 0.06], "900 K": [-0.54, -0.36, -0.18, 0.02]}, "conductivity_mass_in_electron_masses": {"300 K": [2.2, 2.2, 2.2, 3.1], "600 K": [3.0, 3.0, 3.1, 3.7], "900 K": [3.7, 3.8, 3.8, 4.2]}, "seebeck_mass_in_electron_masses": {"300 K": [3.0, 3.0, 3.0, 3.0], "600 K": [3.2, 3.2, 3.3, 3.4], "900 K": [3.2, 3.2, 3.2, 3.2]}, "highest_power_factor_over_relaxation_time_1e10_W_per_m_K2_s": {"300 K": 8.9, "600 K": 20, "900 K": 27}, "doping_at_that_power_factor_per_cm3": {"300 K": 3e+20, "600 K": 1e+21, "900 K": 1e+21}, "seebeck_coefficient_at_that_power_factor_microvolt_per_K": {"300 K": 166, "600 K": 162, "900 K": 200}, "gap_of_these_bands_eV": 2.89}, "ground_state": {"method": "r²SCAN", "program": "dft", "energy_above_hull_meV_per_atom": 0, "magnetic_order": "none"}, "notes_on_the_results": {"notes": ["The bands have a gap of 2.89 eV, against a gap of 2.94 eV without spin–orbit coupling.", "Within 0.3 eV of their top, the valence bands have maxima at a point near k = (0, 0.58, 0) (2 valleys) and at the zone-boundary point k = (0.5, 0.5, 0) (one valley, 0.17 eV lower). Here k is in the reciprocal axes of the conventional cell. Valleys with a barrier of under 15 meV between them count as one.", "The highest power factor is sought among the dopings of 10¹⁷ to 10²¹ per cm³ that give the coefficient the carriers' own sign, and leave the Fermi level within 0.5 eV of the gap. At 600 and 900 K it is still rising at one of those limits."]}, "run_times": {"this_property": ["r²SCAN+SOC single point with band energies (16 atoms, 48 k-points, bands at 44 k-points): 45 s on 4 vCPUs (Intel Xeon 6975P-C).", "r²SCAN+SOC single point with band energies, 2 runs (16 atoms, 48 k-points): 41 s (bands at 99 k-points) and 66 s (bands at 181 k-points) on 16 vCPUs (AMD EPYC).", "BoltzTraP2, band interpolation and Boltzmann transport (16 atoms, 9 bands, 284 irreducible k-points): 5 s on 4 vCPUs (Intel Xeon).", "BoltzTraP2, band interpolation and search for valleys (16 atoms, 9 bands, 284 irreducible k-points): 3 s on 4 vCPUs (AMD EPYC).", "Together these used 32 vCPU-minutes."]}}